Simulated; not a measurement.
{"formula": "Pb2SbBr", "space_group": "R-3m", "property": "optical response and colour of a metal", "method": {"name": "r²SCAN+rVV10", "program": "dft", "known_error": "In our tests on 21 metals, its reflectance near 633 nm missed the measured one by 4 percentage points in the median, but by 19 to 28 in copper, TiN and AuAl₂, and in an earlier test by 38 in VN."}, "notes": ["The spectrum is that of independent particles, without local fields or spin–orbit coupling. The free electrons' damping isn't calculated, but taken as 0.1 eV. The transitions between bands are smeared by 0.1 eV, and their lifetimes, which would smooth peaks and dips, are left out.", "A reflectance is a flat surface's at normal incidence, and the colour is that of its mirror reflection in daylight. They and ε are means over polarisations. The film is free-standing and has that mean ε, and the sunlight is AM1.5G. The sphere is far smaller than the wavelength, and a value for a range is a mean over photon energy."], "caution": "Some of these results are doubtful; see the notes after them.", "structure": {"cell": {"a": 4.554, "c": 22.083}, "sites": [["Pb", "6c", 0, 0, 0.2577], ["Sb", "3a", 0, 0, 0], ["Br", "3b", 0, 0, 0.5]], "relaxed_in": "r²SCAN+rVV10", "starting_structure": "a calculated one from the Alexandria database"}, "values": {"unscreened_plasma_energy_of_free_electrons_eV": null, "polarisation_of_plasmon_and_onset": "none, as they are those of the mean ε", "lowest_plasmon_eV": null, "interband_onset_eV": null, "reflectance_percent": {"450 nm": 57, "550 nm": 54, "633 nm": 51, "650 nm": 51}, "permittivity_at_633_nm": {"ε1": 22, "ε2": 23}, "interband_ε2": {"0.5 eV": 2.3, "0.75 eV": 4.5, "1 eV": 7.5, "1.25 eV": 8.1, "1.5 eV": 12, "2 eV": 24, "3 eV": 24, "5 eV": 3.8}, "colour_CIELAB": {"L*": 78, "a*": 0, "b*": -3, "C*": 3}, "sunlight_absorbed_by_an_opaque_piece_percent": 50, "daylight_through_a_10_nm_film_percent": 16, "width_of_hyperbolic_range_eV": 0.0, "absorption_of_a_small_sphere_in_water_um2_per_um3": {"400 to 700 nm": 7.4, "700 to 1350 nm": 1.6}, "mean_interband_ε2_from_800_to_2500_nm": 7.0}, "ground_state": {"method": "r²SCAN+rVV10", "program": "dft", "energy_above_hull_meV_per_atom": 0, "magnetic_order": "none"}, "notes_on_the_results": {"notes": ["In this method it is a semimetal, whose few free carriers depend on how the Fermi level is smeared. Their plasma energy comes out under 0.1 eV, which is too rough to count as a value, and the plasmon gets none either.", "Up to 8 eV, the mean ε₂ of the transitions between bands has a local peak of 27 at 2.3 eV. It is already over 1 at 0.3 eV, the lowest energy that is looked at, so no onset is given.", "At 633 nm, by axis, ε is 24 + 29i across c and 18 + 10i along c. Depending on the polarisation, it reflects 55% across c and 42% along c, a contrast of 13 points.", "The absorption of a small sphere of it in water has no strong, clear peak between 0.5 and 5 eV, but rises to 149 μm² per μm³ by 5 eV. The sphere's plasmon needs ε₁ near −3.5 and a small ε₂.", "From 2.56 eV to 3.24 eV, ε₁ is negative for one polarisation and positive for another, and that is the widest of several such stretches. But to count as hyperbolic it has to be larger in size than ε₂ in both, and no such range is 0.05 eV wide. Within that stretch it comes nearest at 3.09 eV, where ε is −5.8 + 21i across c and 8.5 + 30i along c.", "The remaining notes are on the crystal's structure and ground state.", "The ground state's bands, in r²SCAN+rVV10, touch or overlap only slightly, and that functional can close a real gap.", "Spin–orbit coupling takes the ground state's density of states at the Fermi level from 0.00 to 0.03 per eV per atom."]}, "run_times": {"this_property": ["r²SCAN+rVV10 single point with independent-particle optics (4 atoms, 500 k-points, 61 bands, k·p interpolation between the k-points): 35 s on 4 vCPUs (Intel Xeon)."]}}